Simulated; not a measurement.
{"material": "amorphous SiO₂/largely crystalline HfO₂ with an oxide layer of 75% In and 25% Ta", "family": "dipole layers between amorphous silica and largely crystalline hafnia", "design": {"dopant": "Ta", "codopant": "In", "share": 75}, "added_cations_1e14_per_cm2": {"In": 5.44, "Ta": 1.81}, "method": "Learned potentials made this structure. NEP89 quenched the two films, and PET-MAD relaxed them, and then, with every mass set to 25 u, melted the middle of the stack at 5000 K, held it at 3200 K for 4.5 ps, cooled it to 1400 K in 9 ps and then to 100 K, and relaxed it. r²SCAN at 500 eV (PAW, Γ point, dipole correction) then relaxed it for up to 12 steps, towards 0.12 eV/Å. Atoms tagged 0 stayed where the potentials put them, and those tagged 2 moved as one body. The undoped stacks' and crystalline oxides' values were calculated beforehand in the DFT code, with the same PAW files. A threshold shift is the vacuum step of a blank, which is the same stack with a layer of HfO₂, less this stack's.", "check_against_measurements": "This method missed its check: for six elements, differences between mean shifts were 0.32 V off, where 0.25 was allowed and predicting no change gives 0.44. That supports a large change's direction, and not its size. The other quantities are unchecked. No measured shift was compared for In.", "limits": "There is no silicon channel, gate metal or fixed charge, and the layer was put at the interface by hand. The potentials have no explicit long-range electrostatics. PET-MAD's energies favour large dipoles more than r²SCAN's do, so it probably exaggerates differences between layers. The slab's free faces can set its gap. The melt's height is fixed by an assumed volume for each oxide, which the added thickness mostly repeats.", "note": "This is one small glass. Its step scatters from glass to glass by 0.6 to 1.2 V, depending on the layer, so only the mean of many is a prediction. A state's shares are as the DFT code divides it among the atoms, and another division would give other shares.", "zero_of_the_shifts": "The blank only adds HfO₂ to HfO₂, which should shift nothing, yet its vacuum step lies 0.26 ± 0.05 V from that of the stack with no layer, for an unknown cause. So the zero of these shifts is unsure by about that much, and those from the blank were mostly more negative than the measured ones. This layer's mean shift is negative from the blank and positive from the stack with no layer, so the calculation doesn't show which way it moves a threshold.", "threshold_shift_of_all_cells_V": {"mean": -0.159, "standard_error": 0.066, "cells": 127, "mean_from_the_stack_with_no_layer": 0.106}, "r2SCAN": {"vacuum_step_hafnia_less_silica_eV": -1.636, "slab_gap_eV": 2.825, "highest_filled_state_shares": {"O": 0.95, "Si": 0.03, "Hf": 0.01, "In": 0.01, "Ta": 0.0}, "lowest_empty_state_shares": {"O": 0.47, "Si": 0.01, "Hf": 0.03, "In": 0.45, "Ta": 0.05}, "threshold_shift_V": 0.902, "largest_force_left_eV_per_angstrom": 0.059, "dopants": {"In": {"effective_coordination_number": 4.68, "oxygen_bond_angstrom": 2.116, "share_of_its_oxygens_on_Si": 0.33, "share_of_its_oxygens_on_Hf": 0.75}, "Ta": {"effective_coordination_number": 4.56, "oxygen_bond_angstrom": 1.905, "share_of_its_oxygens_on_Si": 0.3, "share_of_its_oxygens_on_Hf": 0.7}}, "Si_O_Si_bridges": 41, "oxygens_on_one_Si": 14, "O_O_bonds": 0}, "structure_from_the_learned_potentials": {"cell_angstrom": [10.5, 10.5, 29.0], "elements": "O O Si O O O O O O O Si O O O Si Si O O Si Si O O Si Si O O Si O Si Si O Si Si Si Si Si O Si Si O Si O Si O O O O O Si O O O O O O Si O O O O O O O Si O O Si O O O O O O Hf Hf Hf O O O Hf O O O O O Hf O O O Hf Hf Hf O O O Hf O O O O O Hf O O O O O O O Hf O O O O Hf O Hf O O Hf Hf O O O Hf O O O O O Hf O Hf Hf Hf Hf O Hf O O O Hf O Hf In O O In O O In O In O O In O O Ta O O O In O O Ta", "tags": "1010001011010010111101101000001110001111111110101111000010000010000101112211222121112211111212222121121221212212111112122111222222211112111222211111111111111111111111", "positions_angstrom": [[8.331, 8.771, 10.024], [10.096, 2.97, 6.077], [0.872, 9.571, 11.16], [10.276, 7.886, 8.2], [8.275, 9.634, 7.557], [0.673, 5.413, 7.319], [1.18, 6.318, 9.75], [6.567, 9.819, 5.412], [2.261, 8.836, 11.471], [8.339, 4.907, 13.21], [7.968, 6.648, 6.426], [7.727, 2.328, 12.88], [10.433, 0.871, 7.622], [6.603, 4.826, 8.418], [7.154, 5.864, 12.556], [10.237, 1.318, 6.067], [0.538, 0.454, 11.933], [6.877, 0.611, 11.176], [7.565, 2.019, 11.241], [1.725, 5.083, 10.647], [8.426, 7.992, 5.57], [3.474, 2.263, 11.339], [3.555, 4.055, 15.164], [3.906, 7.888, 7.976], [4.619, 7.555, 11.715], [9.047, 0.356, 5.443], [1.273, 0.52, 8.453], [5.052, 3.951, 6.597], [8.095, 9.594, 5.944], [8.754, 8.41, 8.509], [10.439, 2.574, 13.467], [3.834, 8.756, 11.029], [3.175, 2.652, 9.768], [2.573, 0.771, 5.913], [4.541, 2.48, 7.048], [5.128, 10.182, 6.077], [4.493, 10.125, 11.545], [0.646, 1.081, 13.419], [8.608, 8.506, 11.599], [8.029, 7.091, 12.059], [6.923, 4.575, 9.995], [6.043, 5.959, 13.74], [3.495, 2.045, 12.951], [2.826, 4.237, 9.774], [2.282, 5.558, 12.05], [2.347, 10.496, 7.348], [3.304, 3.52, 13.667], [4.578, 6.407, 7.827], [9.606, 3.691, 10.086], [0.462, 4.062, 10.845], [6.244, 5.38, 11.264], [8.492, 4.856, 10.328], [7.896, 7.128, 7.995], [5.435, 1.147, 6.759], [3.135, 2.264, 6.251], [9.962, 4.317, 7.04], [6.608, 3.042, 10.405], [4.354, 2.448, 8.654], [2.32, 7.533, 7.738], [6.473, 6.124, 6.069], [8.878, 5.3, 6.316], [1.109, 0.936, 5.232], [3.993, 8.585, 9.42], [0.96, 6.769, 8.213], [9.624, 3.639, 8.486], [4.681, 8.892, 6.963], [5.628, 5.337, 7.22], [1.895, 1.793, 9.246], [3.78, 10.468, 5.153], [10.219, 8.553, 11.697], [2.264, 1.21, 13.607], [0.854, 9.932, 9.576], [5.844, 5.682, 21.836], [7.098, 2.18, 23.417], [6.122, 2.217, 19.681], [3.619, 0.419, 18.37], [8.567, 5.684, 22.023], [5.844, 2.181, 21.835], [5.806, 0.431, 23.792], [8.433, 3.848, 17.5], [5.805, 7.437, 23.792], [4.766, 9.098, 18.21], [9.746, 9.128, 18.224], [7.251, 1.756, 17.728], [0.552, 3.933, 23.784], [9.683, 7.432, 22.31], [7.655, 2.994, 15.582], [9.741, 5.408, 18.023], [4.735, 3.83, 20.173], [5.925, 10.422, 12.831], [8.16, 7.614, 17.453], [7.1, 9.179, 23.417], [7.14, 7.33, 19.333], [3.319, 2.183, 22.032], [5.847, 9.178, 21.834], [9.681, 3.932, 22.309], [0.552, 0.432, 23.785], [4.643, 7.492, 20.16], [8.568, 9.182, 22.024], [1.756, 4.129, 19.423], [9.723, 2.234, 18.177], [4.431, 7.435, 22.322], [7.322, 9.472, 17.941], [8.248, 7.431, 23.84], [2.993, 3.933, 23.844], [1.9, 7.337, 19.993], [5.805, 3.935, 23.792], [7.427, 5.556, 16.983], [8.246, 3.932, 23.836], [1.843, 9.181, 23.417], [9.917, 3.998, 20.267], [0.551, 7.432, 23.785], [2.236, 9.434, 18.604], [3.703, 5.672, 14.959], [0.57, 2.417, 19.703], [3.452, 8.025, 16.363], [6.004, 1.759, 16.116], [0.594, 5.676, 21.828], [4.834, 2.219, 18.05], [1.845, 5.68, 23.416], [7.1, 5.682, 23.417], [9.861, 7.396, 20.209], [4.69, 0.466, 20.091], [9.807, 4.16, 15.648], [9.682, 0.433, 22.311], [3.316, 9.185, 22.032], [2.992, 0.433, 23.847], [3.317, 5.684, 22.03], [0.591, 2.18, 21.83], [8.248, 0.431, 23.839], [4.432, 0.433, 22.323], [10.172, 0.432, 20.106], [3.291, 7.525, 18.485], [0.594, 8.962, 19.725], [6.138, 9.064, 19.687], [4.433, 3.935, 22.32], [1.682, 6.353, 17.814], [8.683, 0.381, 18.566], [6.857, 0.212, 15.075], [0.593, 9.178, 21.83], [8.564, 2.182, 22.023], [1.845, 2.182, 23.416], [2.991, 7.433, 23.845], [0.521, 5.753, 19.665], [8.693, 9.643, 14.685], [4.418, 0.387, 16.389], [4.963, 9.035, 14.097], [3.477, 3.837, 18.381], [4.916, 1.522, 13.551], [5.017, 3.577, 15.727], [5.672, 5.788, 15.935], [6.307, 7.775, 16.316], [4.03, 6.08, 12.881], [7.915, 9.458, 12.753], [7.314, 0.466, 20.026], [0.808, 5.164, 16.497], [9.008, 7.982, 15.743], [2.459, 3.792, 16.347], [8.832, 3.356, 14.085], [2.199, 1.717, 18.75], [10.393, 0.238, 14.56], [4.528, 5.717, 17.983], [5.969, 5.634, 19.672], [7.207, 3.894, 19.186], [9.063, 2.266, 10.641], [4.912, 9.021, 15.927]]}, "structure_after_r2SCAN": {"cell_angstrom": [10.5, 10.5, 29.0], "elements": "O O Si O O O O O O O Si O O O Si Si O O Si Si O O Si Si O O Si O Si Si O Si Si Si Si Si O Si Si O Si O Si O O O O O Si O O O O O O Si O O O O O O O Si O O Si O O O O O O Hf Hf Hf O O O Hf O O O O O Hf O O O Hf Hf Hf O O O Hf O O O O O Hf O O O O O O O Hf O O O O Hf O Hf O O Hf Hf O O O Hf O O O O O Hf O Hf Hf Hf Hf O Hf O O O Hf O Hf In O O In O O In O In O O In O O Ta O O O In O O Ta", "tags": "1010001011010010111101101000001110001111111110101111000010000010000101112211222121112211111212222121121221212212111112122111222222211112111222211111111111111111111111", "positions_angstrom": [[8.388, 8.772, 10.023], [10.096, 2.97, 6.077], [0.97, 9.484, 11.139], [10.276, 7.886, 8.2], [8.275, 9.634, 7.557], [0.673, 5.413, 7.319], [1.213, 6.31, 9.742], [6.567, 9.819, 5.412], [2.392, 8.846, 11.49], [8.398, 4.824, 13.015], [7.968, 6.648, 6.426], [7.814, 2.181, 12.799], [10.433, 0.871, 7.622], [6.603, 4.826, 8.418], [7.206, 5.814, 12.453], [10.237, 1.318, 6.067], [0.589, 0.313, 11.973], [7.045, 0.518, 11.001], [7.681, 1.945, 11.139], [1.737, 5.098, 10.675], [8.426, 7.992, 5.57], [3.564, 2.094, 11.256], [3.672, 4.029, 14.952], [3.906, 7.888, 7.976], [4.694, 7.464, 11.52], [9.047, 0.356, 5.443], [1.273, 0.52, 8.453], [5.052, 3.951, 6.597], [8.095, 9.594, 5.944], [8.754, 8.41, 8.509], [10.609, 2.535, 13.297], [3.944, 8.756, 10.982], [3.18, 2.624, 9.761], [2.573, 0.771, 5.913], [4.541, 2.48, 7.048], [5.128, 10.182, 6.077], [4.675, 10.073, 11.519], [0.785, 1.036, 13.398], [8.741, 8.445, 11.56], [8.038, 7.082, 12.001], [6.95, 4.523, 9.959], [6.11, 5.92, 13.637], [3.637, 1.952, 12.863], [2.867, 4.213, 9.882], [2.247, 5.606, 12.088], [2.347, 10.496, 7.348], [3.452, 3.474, 13.459], [4.578, 6.407, 7.827], [9.646, 3.704, 10.073], [0.472, 4.092, 10.86], [6.246, 5.313, 11.21], [8.509, 4.848, 10.305], [7.896, 7.128, 7.995], [5.435, 1.147, 6.759], [3.135, 2.264, 6.251], [9.962, 4.317, 7.04], [6.698, 2.976, 10.348], [4.354, 2.448, 8.654], [2.32, 7.533, 7.738], [6.473, 6.124, 6.069], [8.878, 5.3, 6.316], [1.109, 0.936, 5.232], [4.002, 8.657, 9.374], [0.96, 6.769, 8.213], [9.624, 3.639, 8.486], [4.681, 8.892, 6.963], [5.628, 5.337, 7.22], [1.869, 1.822, 9.228], [3.78, 10.468, 5.153], [10.354, 8.39, 11.607], [2.407, 1.147, 13.562], [0.924, 9.909, 9.575], [6.128, 5.686, 21.471], [7.382, 2.184, 23.052], [6.39, 2.153, 19.336], [3.865, 0.403, 18.036], [8.851, 5.688, 21.658], [6.128, 2.185, 21.47], [6.09, 0.435, 23.427], [8.692, 3.858, 17.243], [6.089, 7.441, 23.427], [5.074, 9.115, 17.895], [10.092, 9.158, 17.842], [7.444, 1.658, 17.451], [0.836, 3.937, 23.419], [9.967, 7.436, 21.946], [7.862, 2.966, 15.398], [9.93, 5.551, 17.666], [4.997, 3.803, 19.815], [6.172, 10.425, 12.718], [8.492, 7.442, 17.197], [7.384, 9.183, 23.052], [7.42, 7.273, 19.045], [3.603, 2.187, 21.667], [6.131, 9.182, 21.469], [9.965, 3.936, 21.944], [0.836, 0.436, 23.42], [4.922, 7.492, 19.81], [8.852, 9.186, 21.659], [1.995, 4.142, 19.105], [9.97, 2.224, 17.817], [4.715, 7.439, 21.957], [7.667, 9.377, 17.644], [8.532, 7.435, 23.476], [3.277, 3.937, 23.479], [2.175, 7.335, 19.661], [6.089, 3.939, 23.428], [7.578, 5.487, 16.766], [8.53, 3.936, 23.471], [2.127, 9.185, 23.052], [10.157, 4.017, 19.874], [0.835, 7.436, 23.42], [2.525, 9.416, 18.26], [3.728, 5.646, 14.785], [0.815, 2.421, 19.345], [3.827, 7.972, 16.069], [6.153, 1.77, 15.849], [0.878, 5.68, 21.463], [5.07, 2.208, 17.705], [2.129, 5.684, 23.051], [7.384, 5.686, 23.052], [10.128, 7.419, 19.834], [4.962, 0.476, 19.745], [9.983, 4.219, 15.372], [9.966, 0.437, 21.946], [3.6, 9.189, 21.667], [3.276, 0.437, 23.482], [3.601, 5.688, 21.665], [0.875, 2.184, 21.465], [8.532, 0.435, 23.474], [4.716, 0.437, 21.958], [10.445, 0.437, 19.753], [3.569, 7.527, 18.168], [0.876, 8.979, 19.36], [6.457, 9.04, 19.345], [4.717, 3.939, 21.955], [1.911, 6.396, 17.474], [8.958, 0.354, 18.218], [7.028, 0.106, 14.951], [0.877, 9.182, 21.465], [8.848, 2.186, 21.658], [2.129, 2.186, 23.051], [3.275, 7.437, 23.48], [0.785, 5.777, 19.303], [8.91, 9.551, 14.642], [4.618, 0.351, 16.081], [5.31, 8.904, 13.843], [3.696, 3.798, 18.072], [5.077, 1.48, 13.482], [5.162, 3.603, 15.488], [5.791, 5.794, 15.748], [6.65, 7.722, 16.058], [4.087, 6.074, 12.755], [8.158, 9.47, 12.695], [7.614, 0.42, 19.712], [1.02, 5.309, 16.075], [9.356, 7.783, 15.475], [2.572, 3.744, 16.113], [8.994, 3.312, 13.891], [2.471, 1.723, 18.455], [10.509, 0.308, 14.606], [4.737, 5.7, 17.695], [6.239, 5.586, 19.324], [7.481, 3.842, 18.911], [9.176, 2.248, 10.597], [5.284, 9.005, 15.671]]}, "run_times": ["melt and quench of 2 cells with the learned potential PET-MAD, 64 runs (166 atoms): 2,047 to 6,101 s each on 4 vCPUs (AMD EPYC, Intel Xeon).", "r²SCAN relaxation, 128 runs (166 atoms): 127 to 1,337 s each on 16 vCPUs (AMD EPYC, Intel Xeon).", "HSE06 single point, 4 runs (166 atoms): 655 to 1,292 s each on 16 vCPUs (AMD EPYC, Intel Xeon)."]}